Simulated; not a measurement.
{"formula": "NbVW4Mo2", "space_group": "P-4m2", "property": "electric field gradients and quadrupole couplings", "method": {"name": "r²SCAN", "program": "dft", "known_error": "In our tests on 74 crystals, 83 quadrupole couplings of various elements lay typically 10% from the measured ones, and within 25% four times in five, though small ones can be far off."}, "notes": ["The gradients are for atoms at rest. Vzz is the tensor's principal value of largest size. A coupling is the size of eQVzz/h, for the isotope's tabulated quadrupole moment Q (Stone, IAEA, INDC(NDS)-0833, 2021). A site's number counts its element's sites in the structure's order.", "Spin–orbit coupling is left out, which can move the gradients at and beside W. In our tests it moved some heavy elements' by next to nothing, and Bi's in Bi₂Se₃ by over half.", "We haven't compared a gradient at W1, W2 and W3 with measurement, so the known error doesn't cover it."], "caution": "Some of these results are doubtful; see the notes after them.", "values": {"sites": {"Nb": {"Vzz_1e21_V_per_m2": 0.65, "asymmetry": 0.0, "Vzz_axis": "along c", "isotope": "93Nb", "quadrupole_coupling_size_MHz": 5.06, "highest_NQR_line_MHz": 0.844}, "V": {"Vzz_1e21_V_per_m2": -0.36, "asymmetry": 0.0, "isotope": "51V", "quadrupole_coupling_size_MHz": 0.447, "highest_NQR_line_MHz": 0.096}, "W1": {"Vzz_1e21_V_per_m2": 3.34, "asymmetry": 0.0}, "W2": {"Vzz_1e21_V_per_m2": -3.48, "asymmetry": 0.0}, "W3": {"Vzz_1e21_V_per_m2": -1.47, "asymmetry": 0.53}, "Mo": {"Vzz_1e21_V_per_m2": -0.74, "asymmetry": 0.52, "isotope": "95Mo", "quadrupole_coupling_size_MHz": 0.394, "highest_NQR_line_MHz": 0.113}}}, "structure": {"cell": {"a": 4.461, "c": 6.322}, "sites": [["Nb", "1a", 0, 0, 0], ["V", "1c", 0.5, 0.5, 0.5], ["W", "1b", 0.5, 0.5, 0], ["W", "1d", 0, 0, 0.5], ["W", "2g", 0, 0.5, 0.2547], ["Mo", "2g", 0, 0.5, 0.7458]], "relaxed_in": "r²SCAN", "starting_structure": "a calculated one from the Open Quantum Materials Database"}, "ground_state": {"method": "r²SCAN", "program": "dft", "energy_above_hull_meV_per_atom": 19, "magnetic_order": "none"}, "notes_on_the_results": {"notes": ["At Nb, a coarser mesh of k-points changes the gradient by 9%.", "By Löwdin's projections, Nb's d orbitals hold 4.36 electrons, and dxy + dx²−y² − (dxz + dyz)/2 − dz² is +0.01, with z along the axis of Vzz. These counts move charge from anions to cations, so they compare only between sites with like neighbours, and to about 0.03 electron. A positive imbalance makes Vzz more positive, but uneven p orbitals, which aren't counted, often outweigh it.", "At V, W1, W2, W3 and Mo, a coarser mesh of k-points may change the gradient by up to a quarter, or by 0.04 × 10²¹ V/m² where it is small."]}, "run_times": {"this_property": ["r²SCAN single point with electric field gradients (8 atoms, 2,916 k-points): 24 s on 16 vCPUs (AMD EPYC).", "r²SCAN single point with electric field gradients (8 atoms, 1,372 k-points): 43 s on 4 vCPUs (AMD EPYC).", "r²SCAN single point (8 atoms, 720 k-points): 37 s on 4 vCPUs (AMD EPYC).", "Together these used 12 vCPU-minutes."]}}